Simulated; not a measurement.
{"formula": "YZr3Fe8", "space_group": "R3m", "property": "relaxed structure and formation energy", "method": {"name": "r²SCAN", "program": "dft", "known_error": "On magnetic metals in our tests, it missed measured formation enthalpies by 0.08 eV per atom and volumes by 2% on average. Its competing phases and elements may have used any of our builds. Put on one zero, their energies agreed within 0.13 meV per atom in nine of ten, but about one magnetic run in fifty ended in another state."}, "notes": ["A learned potential took the relaxation's first steps, and DFT finished it. No distortion of lower symmetry was looked for, except any that an order of spins or orbitals brings, so the crystal may be unstable against one.", "The hull is built from a list of measured and predicted phases of these elements, in the same method. Most of those were relaxed by a learned potential and then loosely by DFT, which in a few left the potential's cell as it was.", "In our tests the cohesive energies of 22 transition metals missed by 0.4 eV per atom on average, and a compound carries its elements' errors in proportion.", "The states at the Fermi level are averaged over about 0.1 eV.", "A label such as Zr1 counts that element's sites, in the structure's order.", "The formation energy is relative to hcp Y (ferromagnetic in r²SCAN, unlike the real metal; the moments lower that metal by about 40 meV per Y atom), ω-Zr (lower in r²SCAN than its usual form) and ferromagnetic bcc Fe.", "Our list of phases has no other structure of this formula, so none was compared.", "r²SCAN puts the magnetic metals Cr, Fe and Co too low in energy beside many of their compounds, so one that has been made can seem unstable, most of all where that element is among its competing phases. In our tests, the formation energies of CoSb, Co₂P, Zr₂Co, HfCo₂, FeGe, FeSi and Cr₃Si lay about 0.1 to 0.2 eV per atom above measured ones, but those of Pt's alloys with Cr or Fe (CrPt₃, FePt, FePt₃ and Fe₃Pt) lay about as far below.", "r²SCAN can give a metal moments that are too large, or that the real one lacks, and can choose the wrong order."], "structure": {"cell": {"a": 5.065, "c": 24.818}, "sites": [["Y", "3a", 0, 0, 0], ["Zr", "3a", 0, 0, 0.1257], ["Zr", "3a", 0, 0, 0.4998], ["Zr", "3a", 0, 0, 0.624], ["Fe", "3a", 0, 0, 0.3124], ["Fe", "3a", 0, 0, 0.8125], ["Fe", "9b", 0.1662, 0.8338, 0.3971], ["Fe", "9b", 0.1673, 0.8327, 0.8945]], "relaxed_in": "r²SCAN", "before_relaxation": {"source": "a calculated one from the Alexandria database", "space_group": "R3m", "cell": {"a": 5.017, "c": 24.643}, "sites": [["Y", "3a", 0, 0, 0], ["Zr", "3a", 0, 0, 0.1257], ["Zr", "3a", 0, 0, 0.5], ["Zr", "3a", 0, 0, 0.6241], ["Fe", "3a", 0, 0, 0.3123], ["Fe", "3a", 0, 0, 0.8126], ["Fe", "9b", 0.1663, 0.8337, 0.3974], ["Fe", "9b", 0.1674, 0.8326, 0.8945]]}}, "values": {"formation_energy_eV_per_atom": -0.138, "energy_above_hull_meV_per_atom": 18, "cohesive_energy_eV_per_atom": 5.01, "band_gap_eV": 0.0, "states_at_fermi_level_per_eV_per_atom": 0.52, "unenhanced_sommerfeld_coefficient_mJ_per_K2_per_mol_of_atoms": 1.22, "density_g_per_cm3": 7.31, "volume_Å3_per_atom": 15.31, "magnetic_order": "ferrimagnetic", "kind_of_order_is_decided_in_this_method": true, "net_moment_μB_per_formula_unit": 14.1, "dimensions_of_bonding": 3, "is_polar": true, "nearest_neighbours_Å": {"Fe–Fe": 2.51, "Zr–Fe": 2.93, "Y–Fe": 2.97}, "neighbours": {"Y": "12 Fe (3 at 2.97, 6 at 2.99 and 3 at 3.00 Å) and 4 Zr (3 at 3.11 and 1 at 3.12 Å)", "Zr1": "12 Fe (3 at 2.93, 6 at 2.96 and 3 at 2.97 Å), 3 Zr at 3.09 Å and 1 Y at 3.12 Å", "Zr2": "12 Fe (3 at 2.94, 6 at 2.96 and 3 at 2.97 Å) and 4 Zr (1 at 3.08 and 3 at 3.09 Å)", "Zr3": "12 Fe (9 at 2.97 and 3 at 3.02 Å), 1 Zr at 3.08 Å and 3 Y at 3.11 Å", "Fe1": "6 Fe (3 at 2.55 and 3 at 2.56 Å), 3 Y at 2.97 Å and 3 Zr at 2.97 Å [icosahedron]", "Fe2": "6 Fe at 2.51 Å and 6 Zr at 2.97 Å [icosahedron]", "Fe3": "6 Fe at 2.51 to 2.56 Å, 4 Zr (1 at 2.94, 2 at 2.96 and 1 at 3.02 Å) and 2 Y at 2.99 Å [icosahedron]", "Fe4": "6 Fe at 2.51 to 2.55 Å, 5 Zr (1 at 2.93, 2 at 2.96 and 2 at 2.97 Å) and 1 Y at 3.00 Å [icosahedron]"}, "lowest_mixture_of_other_formulas": [{"formula": "ZrFe2", "space_group": "Fd-3m", "share_of_atoms": 0.55, "formation_energy_eV_per_atom": -0.199, "structure_is_from": "the Materials Project"}, {"formula": "YZr2Fe9", "space_group": "R-3m", "share_of_atoms": 0.4, "formation_energy_eV_per_atom": -0.117, "structure_is_from": "Alexandria"}, {"formula": "Y", "share_of_atoms": 0.05}], "energy_above_that_mixture_meV_per_atom": 18}, "notes_on_the_results": {"notes": ["The relaxed crystal is itself among the listed phases, one from Alexandria."]}, "run_times": {"relaxation_and_ground_state": ["The learned potential PET-OMat, first guess at the structure, which DFT may not use (12 atoms): 8 s on 4 vCPUs (AMD EPYC).", "r²SCAN single point, 2 runs (12 atoms, spin-polarised): 58 s (64 k-points) and 75 s (256 k-points, light settings) on 4 vCPUs (AMD EPYC).", "r²SCAN relaxation, 4 runs (spin-polarised): from 20 s (12 atoms, 256 k-points, 5 steps) to 3.2 min (12 atoms, 242 k-points, 10 steps) on 16 vCPUs (AMD EPYC), summing to 4.7 min.", "r²SCAN single point, 9 runs (12 atoms, 256 k-points, light settings): from 20 s to 66 s (spin-polarised) on 4 vCPUs (AMD EPYC), summing to 6.3 min.", "r²SCAN single point, 14 runs (spin-polarised): from 17 s (12 atoms, 500 k-points) to 1.8 min (24 atoms, 128 k-points, light settings) on 16 vCPUs (AMD EPYC), summing to 9.4 min.", "r²SCAN single point with band energies (12 atoms, 500 k-points, bands at 150 k-points, spin-polarised): 37 s on 16 vCPUs (AMD EPYC).", "Together these used 4.5 vCPU-hours."]}}